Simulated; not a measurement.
{"formula": "Be2Ge2As3P", "space_group": "C2", "property": "pair of antisites", "of": {"defect": "Be and Ge on each other's sites", "charge": 0}, "method": {"name": "r²SCAN supercell, relaxed in a fixed cell", "program": "dft", "known_error": "It wasn't checked against measurement; in our tests larger cells changed it by up to 0.52 eV, and may change it by more where the two atoms aren't neighbours or leave their sites."}, "notes": ["Two nearby atoms of unlike elements, from among As, Be and Ge, were exchanged in a supercell of 64 atoms that repeats every 10.7 Å, and all atoms were relaxed in the fixed cell.", "Only the neutral defect was calculated, though in a crystal with a gap a charged one may cost less.", "An element's sites are numbered in the order in which the structure lists them."], "values": {"energy_to_exchange_two_nearby_atoms_eV": 0.87}, "structure": {"cell": {"a": 11.984, "b": 5.35, "c": 5.342, "beta": 116.46}, "sites": [["Be", "4c", 0.1216, 0, 0.8631], ["Ge", "4c", 0.1235, 0.4864, 0.379], ["As", "2a", 0, 0.7696, 0], ["As", "4c", 0.2501, 0.2428, 0.2199], ["P", "2b", 0, 0.2189, 0.5]], "relaxed_in": "r²SCAN", "starting_structure": "a calculated one from the Open Quantum Materials Database"}, "ground_state": {"method": "r²SCAN", "program": "dft", "energy_above_hull_meV_per_atom": 3, "magnetic_order": "none"}, "notes_on_the_results": {"notes": ["The cheapest pair is Be–Ge (3.78 Å), whose exchange takes 0.87 eV.", "The mean distance to the atoms that were nearest to each site goes from 2.24 to 2.41 Å with Ge on Be's site (3 As and 1 P) and from 2.41 to 2.24 Å with Be on Ge's site (3 As and 1 P). The only distance that shortens by 0.4 Å or more, to under 3.6 Å, is As–As, from 4.01 to 3.58 Å.", "The crystal's gap in r²SCAN is 0.93 eV, and the swap leaves no level deep in it, and no free electrons or holes.", "A learned potential (PET-OMat) gave DFT its first guesses, and found no other low minimum by pushing the atoms around this pair, leaving aside any in which it goes back. Also relaxed: Be–Ge (3.80 Å), 0.01 eV higher; Be–Ge (3.84 Å), 0.02 eV higher; Be–Ge (3.88 Å), 0.02 eV higher; Be–Ge (3.68 Å), 0.04 eV higher; Be–Ge (3.70 Å), 0.04 eV higher; As1–Ge (2.43 Å), 0.58 eV higher; As2–Ge (2.42 Å), 0.62 eV higher. Further pairs were relaxed only with that potential, which puts As2–Be (2.25 Å) and As1–Be (2.26 Å) higher, though it can misrank them.", "The remaining notes are on the crystal's structure and ground state.", "At its size, the gap in r²SCAN is typically 20 to 40% too narrow, by our tests, and can be under half the real one."]}, "run_times": {"this_property": ["The learned potential PET-OMat, relaxations of a supercell with an antisite pair (64 atoms, 10 defect positions): 27 s on 16 vCPUs (AMD EPYC).", "r²SCAN relaxation in a fixed cell, 9 runs (64 atoms, 9 k-points): from 37 s (4 steps) to 81 s (6 steps) on 16 vCPUs, summing to 7.8 min.", "r²SCAN single point, 22 runs (64 atoms): from 34 s (9 k-points, spin-polarised) to 2.7 min (36 k-points) on 16 vCPUs, summing to 29 min.", "r²SCAN single point, 2 runs (8 atoms): 17 s (72 k-points) and 19 s (288 k-points) on 4 vCPUs.", "Together these used 10 vCPU-hours.", "Its runs, timed or not, include those on the perfect crystal."]}}